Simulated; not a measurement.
{"formula": "Ti4GeC3", "space_group": "P6_3/mmc", "property": "shifts of the vibrations at Γ with pressure", "method": {"name": "harmonic modes at Γ, from force constants by perturbation theory in r²SCAN, in cells with 2% less and more volume, with the shape and atoms relaxed", "program": "The DFT code, with our own scripts for the modes and their slopes", "known_error": "In our only test on a metal, Sb, the slope was nearly twice the measured one, while in 14 insulators without moments, half of 62 measured slopes, all under 10 cm⁻¹ per GPa, were met within 0.4."}, "notes": ["A Grüneisen parameter is −d ln ν/d ln V, and a slope is that times the frequency over the bulk modulus, both at zero pressure and 0 K.", "In our tests, two codes' Grüneisen parameters differed by up to 0.15 for lines above 170 cm⁻¹, and mostly by up to 0.4 for those from 90 to 150, and none under 90 was compared. For a line near 90 cm⁻¹ that pressure softens fast, they were −5.9 and −4.4.", "In our tests on 20 non-magnetic metals in r²SCAN, 1.5 times the k-points along each axis changed the highest line's Grüneisen parameter by 3% or less in 18, and by 10 and 14% in the other two.", "The k-points can move a metal's low modes far: in our tests a denser mesh raised one by half in one metal, and made a large imaginary one real in another."], "caution": "Some of these results are doubtful; see the notes after them.", "structure": {"cell": {"a": 3.088, "c": 22.748}, "sites": [["Ti", "4e", 0, 0, 0.1583], ["Ti", "4f", "1/3", "2/3", 0.0527], ["Ge", "2c", "1/3", "2/3", 0.25], ["C", "2a", 0, 0, 0], ["C", "4f", "1/3", "2/3", 0.6114]], "relaxed_in": "r²SCAN", "starting_structure": "a calculated one from the Materials Cloud three-dimensional crystals database, as copied in the data set Massive Atomic Diversity"}, "values": {"highest_mode_slope_cm-1_per_GPa": 3.6, "highest_mode_gruneisen_parameter": 1.04, "least_gruneisen_parameter_of_modes_from_50_cm-1": 1.03, "modes": [{"frequency_cm-1": 71, "symmetry": "E2u", "allowed_in": "neither Raman nor infrared", "gruneisen_parameter": 2.4, "slope_cm-1_per_GPa": 0.8, "kinetic_energy_and_motion": "Ti 84%, C 16%"}, {"frequency_cm-1": 80, "symmetry": "E2g", "allowed_in": "Raman", "gruneisen_parameter": 1.8, "slope_cm-1_per_GPa": 0.7, "kinetic_energy_and_motion": "Ge 72%, Ti 24%"}, {"frequency_cm-1": 109, "symmetry": "B2u", "allowed_in": "neither Raman nor infrared", "gruneisen_parameter": 2.2, "slope_cm-1_per_GPa": 1.2, "kinetic_energy_and_motion": "Ti 85%"}, {"frequency_cm-1": 118, "symmetry": "E1u", "allowed_in": "infrared", "gruneisen_parameter": 2.5, "slope_cm-1_per_GPa": 1.4, "kinetic_energy_and_motion": "Ge 73%, Ti 23%"}, {"frequency_cm-1": 131, "symmetry": "B1g", "allowed_in": "neither Raman nor infrared", "gruneisen_parameter": 1.1, "slope_cm-1_per_GPa": 0.8, "kinetic_energy_and_motion": "Ge 58%, Ti 38%"}, {"frequency_cm-1": 150, "symmetry": "E1g", "allowed_in": "Raman", "gruneisen_parameter": 1.9, "slope_cm-1_per_GPa": 1.4, "kinetic_energy_and_motion": "Ti 89%"}, {"frequency_cm-1": 156, "symmetry": "E2g", "allowed_in": "Raman", "gruneisen_parameter": 2.2, "slope_cm-1_per_GPa": 1.7, "kinetic_energy_and_motion": "Ti 65%, Ge 27%"}, {"frequency_cm-1": 215, "symmetry": "A2u", "allowed_in": "infrared", "gruneisen_parameter": 1.93, "slope_cm-1_per_GPa": 2.1, "kinetic_energy_and_motion": "Ge 63%, Ti 34%"}, {"frequency_cm-1": 219, "symmetry": "E1u", "allowed_in": "infrared", "gruneisen_parameter": 1.68, "slope_cm-1_per_GPa": 1.8, "kinetic_energy_and_motion": "Ti 91%"}, {"frequency_cm-1": 221, "symmetry": "E2u", "allowed_in": "neither Raman nor infrared", "gruneisen_parameter": 1.65, "slope_cm-1_per_GPa": 1.8, "kinetic_energy_and_motion": "Ti 94%"}, {"frequency_cm-1": 228, "symmetry": "A1g", "allowed_in": "Raman", "gruneisen_parameter": 1.67, "slope_cm-1_per_GPa": 1.9, "kinetic_energy_and_motion": "Ti 91%"}, {"frequency_cm-1": 267, "symmetry": "B1g", "allowed_in": "neither Raman nor infrared", "gruneisen_parameter": 2.22, "slope_cm-1_per_GPa": 3.0, "kinetic_energy_and_motion": "Ti 56%, Ge 41%"}, {"frequency_cm-1": 268, "symmetry": "E2g", "allowed_in": "Raman", "gruneisen_parameter": 1.57, "slope_cm-1_per_GPa": 2.1, "kinetic_energy_and_motion": "Ti 100%"}, {"frequency_cm-1": 269, "symmetry": "E1g", "allowed_in": "Raman", "gruneisen_parameter": 1.57, "slope_cm-1_per_GPa": 2.1, "kinetic_energy_and_motion": "Ti 100%"}, {"frequency_cm-1": 327, "symmetry": "B2u", "allowed_in": "neither Raman nor infrared", "gruneisen_parameter": 1.54, "slope_cm-1_per_GPa": 2.5, "kinetic_energy_and_motion": "Ti 95%"}, {"frequency_cm-1": 349, "symmetry": "A2u", "allowed_in": "infrared", "gruneisen_parameter": 1.8, "slope_cm-1_per_GPa": 3.1, "kinetic_energy_and_motion": "Ti 82%"}, {"frequency_cm-1": 438, "symmetry": "A1g", "allowed_in": "Raman", "gruneisen_parameter": 1.17, "slope_cm-1_per_GPa": 2.6, "kinetic_energy_and_motion": "Ti 100%"}, {"frequency_cm-1": 440, "symmetry": "B1g", "allowed_in": "neither Raman nor infrared", "gruneisen_parameter": 1.22, "slope_cm-1_per_GPa": 2.7, "kinetic_energy_and_motion": "Ti 99%"}, {"frequency_cm-1": 523, "symmetry": "B2u", "allowed_in": "neither Raman nor infrared", "gruneisen_parameter": 1.39, "slope_cm-1_per_GPa": 3.6, "kinetic_energy_and_motion": "C 84%, Ti 16%; stretches Ti–C"}, {"frequency_cm-1": 523, "symmetry": "A2u", "allowed_in": "infrared", "gruneisen_parameter": 1.4, "slope_cm-1_per_GPa": 3.6, "kinetic_energy_and_motion": "C 84%, Ti 16%; stretches Ti–C"}, {"frequency_cm-1": 593, "symmetry": "E2g", "allowed_in": "Raman", "gruneisen_parameter": 1.24, "slope_cm-1_per_GPa": 3.7, "kinetic_energy_and_motion": "C 89%; stretches Ti–C"}, {"frequency_cm-1": 593, "symmetry": "E1g", "allowed_in": "Raman", "gruneisen_parameter": 1.25, "slope_cm-1_per_GPa": 3.7, "kinetic_energy_and_motion": "C 89%; stretches Ti–C"}, {"frequency_cm-1": 597, "symmetry": "E1u", "allowed_in": "infrared", "gruneisen_parameter": 1.27, "slope_cm-1_per_GPa": 3.8, "kinetic_energy_and_motion": "C 86%; stretches Ti–C"}, {"frequency_cm-1": 598, "symmetry": "E2u", "allowed_in": "neither Raman nor infrared", "gruneisen_parameter": 1.27, "slope_cm-1_per_GPa": 3.8, "kinetic_energy_and_motion": "C 85%; stretches Ti–C"}, {"frequency_cm-1": 611, "symmetry": "E1u", "allowed_in": "infrared", "gruneisen_parameter": 1.16, "slope_cm-1_per_GPa": 3.5, "kinetic_energy_and_motion": "C 93%; stretches Ti–C"}, {"frequency_cm-1": 612, "symmetry": "E2u", "allowed_in": "neither Raman nor infrared", "gruneisen_parameter": 1.17, "slope_cm-1_per_GPa": 3.6, "kinetic_energy_and_motion": "C 93%; stretches Ti–C"}, {"frequency_cm-1": 614, "symmetry": "B1g", "allowed_in": "neither Raman nor infrared", "gruneisen_parameter": 1.22, "slope_cm-1_per_GPa": 3.7, "kinetic_energy_and_motion": "C 92%; stretches Ti–C"}, {"frequency_cm-1": 629, "symmetry": "A1g", "allowed_in": "Raman", "gruneisen_parameter": 1.18, "slope_cm-1_per_GPa": 3.7, "kinetic_energy_and_motion": "C 91%; stretches Ti–C"}, {"frequency_cm-1": 698, "symmetry": "B2u", "allowed_in": "neither Raman nor infrared", "gruneisen_parameter": 1.03, "slope_cm-1_per_GPa": 3.6, "kinetic_energy_and_motion": "C 96%; stretches Ti–C"}, {"frequency_cm-1": 701, "symmetry": "A2u", "allowed_in": "infrared", "gruneisen_parameter": 1.04, "slope_cm-1_per_GPa": 3.6, "kinetic_energy_and_motion": "C 95%; stretches Ti–C"}], "bulk_modulus_GPa": 200, "percent_change_of_axes_for_1_percent_of_volume": {"a": 0.32, "c": 0.36}}, "ground_state": {"method": "r²SCAN", "program": "dft", "energy_above_hull_meV_per_atom": 0, "magnetic_order": "none"}, "notes_on_the_results": {"notes": ["If it's really a metal, free electrons largely hide the infrared lines.", "A separate calculation of its harmonic spectrum, by frozen waves, found no imaginary mode at its own wavevectors."]}, "run_times": {"this_property": ["r²SCAN relaxation in a fixed cell, 5 runs (16 atoms, 768 k-points): from 14 s (2 steps) to 21 s (4 steps) on 16 vCPUs (AMD EPYC), summing to 86 s.", "r²SCAN DFPT Γ-point phonons with their ground state, 3 runs (16 atoms, 768 k-points): 15 to 19 min each on 16 vCPUs (AMD EPYC), summing to 50 min.", "Together these used 14 vCPU-hours."]}}